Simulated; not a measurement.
{"formula": "TlInBr4", "space_group": "P2/c", "property": "electric field gradients and quadrupole couplings", "method": {"name": "r²SCAN+rVV10", "program": "dft", "known_error": "In our tests on 74 crystals, 83 quadrupole couplings of various elements lay typically 10% from the measured ones, and within 25% four times in five, though small ones can be far off."}, "notes": ["The gradients are for atoms at rest. Vzz is the tensor's principal value of largest size. A coupling is the size of eQVzz/h, for the isotope's tabulated quadrupole moment Q (Stone, IAEA, INDC(NDS)-0833, 2021). A site's number counts its element's sites in the structure's order.", "Spin–orbit coupling is left out, which can move the gradients at and beside Tl and In. In our tests it moved some heavy elements' by next to nothing, and Bi's in Bi₂Se₃ by over half.", "We haven't compared a gradient at Tl1 and Tl2 with measurement, so the known error doesn't cover it.", "The remaining notes are on the crystal's structure and ground state.", "Without spin–orbit coupling, the gap in r²SCAN+rVV10 of a halide of Tl or Pb is typically about 10% too narrow."], "caution": "Some of these results are doubtful; see the notes after them.", "values": {"sites": {"Tl1": {"Vzz_1e21_V_per_m2": 5.71, "asymmetry": 0.85}, "Tl2": {"Vzz_1e21_V_per_m2": -4.39, "asymmetry": 0.65}, "In": {"Vzz_1e21_V_per_m2": 1.59, "asymmetry": 0.29, "isotope": "115In", "quadrupole_coupling_size_MHz": 29.7, "highest_NQR_line_MHz": 4.91}, "Br1": {"Vzz_1e21_V_per_m2": 33.9, "asymmetry": 0.26, "Vzz_axis": "towards a neighbouring In", "isotope": "79Br", "quadrupole_coupling_size_MHz": 253, "highest_NQR_line_MHz": 128}, "Br2": {"Vzz_1e21_V_per_m2": 35.0, "asymmetry": 0.19, "Vzz_axis": "towards a neighbouring In", "isotope": "79Br", "quadrupole_coupling_size_MHz": 261, "highest_NQR_line_MHz": 131}, "Br3": {"Vzz_1e21_V_per_m2": 34.9, "asymmetry": 0.05, "Vzz_axis": "towards a neighbouring In", "isotope": "79Br", "quadrupole_coupling_size_MHz": 261, "highest_NQR_line_MHz": 130}, "Br4": {"Vzz_1e21_V_per_m2": 35.2, "asymmetry": 0.12, "Vzz_axis": "towards a neighbouring In", "isotope": "79Br", "quadrupole_coupling_size_MHz": 262, "highest_NQR_line_MHz": 132}}}, "structure": {"cell": {"a": 8.093, "b": 7.734, "c": 13.974, "beta": 105.86}, "sites": [["Tl", "2e", 0, 0.1071, 0.25], ["Tl", "2f", 0.5, 0.6198, 0.25], ["In", "4g", 0.2913, 0.215, 0.0475], ["Br", "4g", 0.1279, 0.4287, 0.1242], ["Br", "4g", 0.2095, 0.2369, 0.8602], ["Br", "4g", 0.2232, 0.0836, 0.5986], ["Br", "4g", 0.3948, 0.2898, 0.3869]], "relaxed_in": "r²SCAN+rVV10", "starting_structure": "a guess, made by putting other elements into another crystal's structure, and relaxing or resizing it with learned potentials"}, "ground_state": {"method": "r²SCAN+rVV10", "program": "dft", "energy_above_hull_meV_per_atom": 25, "magnetic_order": "none"}, "notes_on_the_results": {"notes": ["By Löwdin's projections, Br2's p orbital along the axis of Vzz holds 1.57 electrons, and the two across it 1.87 each on average; Br3's p orbital along the axis of Vzz holds 1.58 electrons, and the two across it 1.88 each on average; Br4's p orbital along the axis of Vzz holds 1.58 electrons, and the two across it 1.89 each on average. These counts move charge from anions to cations, so they compare only between sites with like neighbours, and to about 0.03 electron. In our tests such counts followed large changes of a gradient, but not always those of about 10%.", "Where the asymmetry is near 1, Vzz's sign and axis say little."]}, "run_times": {"this_property": ["r²SCAN+rVV10 single point with electric field gradients (24 atoms, 48 k-points): 17 s on 16 vCPUs (Intel Xeon).", "r²SCAN+rVV10 single point (24 atoms, 48 k-points): 37 s on 16 vCPUs (Intel Xeon).", "Together these used 14 vCPU-minutes."]}}